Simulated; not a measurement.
{"formula": "RbZr2Se6", "space_group": "Immm", "property": "relaxed structure and formation energy", "method": {"name": "r²SCAN+rVV10", "program": "dft"}, "notes": ["A learned potential took the relaxation's first steps, and DFT finished it. No distortion of lower symmetry was looked for, except any that an order of spins or orbitals brings, so the crystal may be unstable against one.", "The hull is built from a list of measured and predicted phases of these elements, in the same method. Most of those were relaxed by a learned potential and then loosely by DFT, which in a few left the potential's cell as it was.", "In our tests the cohesive energies of 22 transition metals missed by 0.4 eV per atom on average, and a compound carries its elements' errors in proportion.", "The states at the Fermi level are averaged over about 0.1 eV.", "A label such as Se1 counts that element's sites, in the structure's order.", "The formation energy is relative to bcc Rb, ω-Zr (lower in r²SCAN+rVV10 than its usual form) and trigonal Se."], "structure": {"cell": {"a": 3.787, "b": 5.336, "c": 22.805}, "sites": [["Rb", "2a", 0, 0, 0], ["Zr", "4i", 0, 0, 0.1832], ["Se", "4j", 0.5, 0, 0.2698], ["Se", "8l", 0, 0.2519, 0.3853]], "relaxed_in": "r²SCAN+rVV10", "before_relaxation": {"source": "a calculated one, made by putting other elements into a structure from the Materials Project or the Crystallography Open Database and relaxing it with the learned potential PET-OMat", "space_group": "Immm", "cell": {"a": 3.794, "b": 5.432, "c": 23.094}, "sites": [["Rb", "2a", 0, 0, 0], ["Zr", "4i", 0, 0, 0.1835], ["Se", "4j", 0.5, 0, 0.2702], ["Se", "8l", 0, 0.2548, 0.3834]]}}, "values": {"formation_energy_eV_per_atom": -1.371, "energy_above_hull_meV_per_atom": 0, "cohesive_energy_eV_per_atom": 4.59, "band_gap_eV": 0.0, "states_at_fermi_level_per_eV_per_atom": 0.07, "unenhanced_sommerfeld_coefficient_mJ_per_K2_per_mol_of_atoms": 0.18, "density_g_per_cm3": 5.35, "volume_Å3_per_atom": 25.6, "magnetic_order": "none", "dimensions_of_bonding": 3, "is_polar": false, "nearest_neighbours_Å": {"Se–Se": 2.65, "Zr–Se": 2.74, "Rb–Se": 3.49}, "neighbours": {"Rb": "8 Se at 3.49 Å", "Zr": "8 Se (2 at 2.74, 4 at 2.79 and 2 at 2.88 Å)", "Se1": "4 Zr (2 at 2.74 and 2 at 2.88 Å)", "Se2": "2 Se at 2.65 and 2.69 Å, 2 Zr at 2.79 Å and 2 Rb at 3.49 Å"}, "shortest_distances_of_other_pairs_Å": {"Rb–Rb": 3.79, "Zr–Zr": 3.79}, "lowest_mixture_of_other_formulas": [{"formula": "ZrSe3", "space_group": "P2_1/m", "share_of_atoms": 0.444, "formation_energy_eV_per_atom": -1.243, "structure_is_from": "the Materials Project"}, {"formula": "Rb2ZrSe4", "space_group": "Pbca", "share_of_atoms": 0.389, "formation_energy_eV_per_atom": -1.399, "structure_is_by_analogy": true}, {"formula": "ZrSe2", "space_group": "P-3m1", "share_of_atoms": 0.167, "formation_energy_eV_per_atom": -1.57, "structure_is_from": "the Materials Project"}], "energy_above_that_mixture_meV_per_atom": -13}, "notes_on_the_results": {"notes": ["Through its 8 Se, Zr shares faces with 2 Zr, edges with 4 Zr, and corners with 2 Zr. That count leaves out Rb.", "Another structure of this formula, one built by analogy with a form of RbTh₂Se₆, in space group Immm too, lies 3 meV per atom below the crystal, which counts as a tie, and has nearly the same volume.", "No lower state came from starting with parallel spins. The first, coarse run had moments, which died in the relaxation."], "on_the_method": {"known_error": "On compounds with a large volume per atom in our tests, it missed measured formation enthalpies by 0.06 eV per atom and volumes by 1.7% on average. Its competing phases and elements may have used any of our builds. Put on one zero, their energies agreed within 0.13 meV per atom in nine of ten, but about one magnetic run in fifty ended in another state."}}, "run_times": {"relaxation_and_ground_state": ["The learned potential PET-MAD, first guess at the structure, which DFT may not use (9 atoms): 10 s on 4 vCPUs (AMD EPYC).", "r²SCAN+rVV10 single point, 2 runs (9 atoms): 14 s (48 k-points, spin-polarised) and 14 s (160 k-points, light settings) on 4 vCPUs (Intel Xeon).", "r²SCAN+rVV10 single point, 3 runs (9 atoms): from 9 s to 9 s (both of those: 160 k-points, spin-polarised, light settings) on 16 vCPUs (Intel Xeon), summing to 27 s.", "r²SCAN+rVV10 relaxation, 3 runs (9 atoms): from 17 s to 22 s (both of those: 160 k-points, spin-polarised, 6 steps) on 16 vCPUs (Intel Xeon), summing to 60 s.", "r²SCAN+rVV10 single point with band energies (9 atoms, 192 k-points, bands at 176 k-points): 16 s on 16 vCPUs (Intel Xeon).", "Together these used 30 vCPU-minutes."]}}